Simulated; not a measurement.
{"formula": "La3InAl2", "space_group": "P-3m1", "property": "plasma frequency and Fermi velocity", "method": {"name": "r²SCAN", "program": "The DFT code and BoltzTraP2 26.3.1", "known_error": "In our tests on 28 metals, its plasma frequencies missed the measured ones by 13% in the median and were mostly too high, most of all in the magnets Fe and FeSn, at 1.7 and 2.6 times the measured."}, "notes": ["BoltzTraP2 interpolated the bands from 204 irreducible k-points. The sums over the Fermi surface are at 300 K, without spin–orbit coupling. The plasma frequency is Drude's, unscreened. All electrons are taken to have one mean free path λ, which isn't calculated. Correlations that make electrons heavier are left out."], "values": {"plasma_frequency_eV": 2.97, "rms_fermi_velocity_1e5_m_per_s": 5.74, "resistivity_times_mean_free_path_1e-16_ohm_m2": 37.4, "lowest_plasma_frequency_eV": 2.54, "highest_plasma_frequency_eV": 3.16, "resistivity_times_mean_free_path_along_best_axis_1e-16_ohm_m2": 32.0, "resistivity_times_mean_free_path_along_worst_axis_1e-16_ohm_m2": 56.6}, "structure": {"cell": {"a": 5.466, "c": 13.395}, "sites": [["La", "2c", 0, 0, 0.2442], ["La", "2d", "1/3", "2/3", 0.0782], ["La", "2d", "1/3", "2/3", 0.5835], ["In", "2d", "1/3", "2/3", 0.3315], ["Al", "1a", 0, 0, 0], ["Al", "1b", 0, 0, 0.5], ["Al", "2d", "1/3", "2/3", 0.8322]], "relaxed_in": "r²SCAN", "starting_structure": "a calculated one from the Alexandria database"}, "ground_state": {"method": "r²SCAN", "program": "dft", "energy_above_hull_meV_per_atom": 72, "magnetic_order": "none"}, "notes_on_the_results": {"notes": ["The plasma frequency is 3.16 eV in the ab plane and 2.54 along c, with a root mean square of 2.97. On their own k-mesh, these sums have 0.30 states per eV and atom at the Fermi level.", "The resistivity times λ is 32.0 × 10⁻¹⁶ Ω m² in the ab plane and 56.6 along c, with a harmonic mean of 37.4."]}, "run_times": {"this_property": ["r²SCAN single point with band energies (12 atoms, 144 k-points, bands at 31 k-points): 38 s on 4 vCPUs (Intel Xeon).", "r²SCAN single point with band energies, 4 runs (12 atoms, 144 k-points): from 14 s (bands at 69 k-points) to 37 s (bands at 320 k-points) on 16 vCPUs (AMD EPYC), summing to 1.9 min.", "BoltzTraP2, band interpolation and Boltzmann transport, 3 runs (12 atoms): from 5 s (8 bands, 31 irreducible k-points) to 8 s (9 bands, 204 irreducible k-points) on 4 vCPUs (AMD EPYC), summing to 19 s.", "Together these used 33 vCPU-minutes."]}}